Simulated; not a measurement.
{"formula": "CaZrIr2Al", "space_group": "I-4m2", "property": "orbital make-up of the electronic states", "method": {"name": "r²SCAN, with Löwdin's projections of the states", "program": "our DFT code", "known_error": "In our tests on 61 crystals, our DFT code and VASP agreed within 0.05 eV on a centre and 1 point on a share nine times in ten, but another choice of orbitals often changes a share by 10 to 60% of itself, and typically moves a centre by 0.1 eV, or by 0.3 for an early metal's d and 0.7 for a metal's p."}, "notes": ["Our DFT code projects the states on free atoms' orbitals, made orthogonal by Löwdin's method, and our own script averages over energy, so counts and shares are approximate.", "A shell's centre is the mean energy of the middle 80% of its filled states, over all its element's atoms, and its marks are the means around their 10% and 90% points. Its count includes its share of the bonds, so a formally empty shell has one too.", "Energies are from the Fermi level, and states are counted down to −12 eV, or −17 for Zr 4d and Al 3p. A shell may have gaps between its marks, so its centre is a mean and needn't be a level. Weight in a distant band can pull a mark far out, and the centre too.", "Densities of states are of both spins, and are converged to about 5%, except beside narrow peaks and in dips. Those at the Fermi level are averaged over about 0.1 eV, so beside a steep edge they take in its tail.", "The rest of the states lies in shells that aren't named, such as most elements' outer s, or in no orbital, as between the atoms. Most metals' empty p shells aren't projected on, so their neighbours' counts and shares take in part of that weight.", "The empty d shell of Ca is projected on for the shares, and not for the counts.", "The d shell of Ca is wide enough to take in part of the neighbours' states, so its weight at the Fermi level can be too high.", "These states are calculated without spin–orbit coupling, which would split Ir 5d."], "structure": {"cell": {"a": 4.217, "c": 11.363}, "sites": [["Ca", "2a", 0, 0, 0], ["Zr", "2c", 0, 0.5, 0.25], ["Ir", "4e", 0, 0, 0.3877], ["Al", "2d", 0, 0.5, 0.75]], "relaxed_in": "r²SCAN", "starting_structure": "a calculated one from the Alexandria database"}, "values": {"filled_shells": {"Zr 4d": {"electrons_per_atom": 3.1, "centre_eV": -2.75, "lower_mark_eV": -4.9, "upper_mark_eV": -0.5}, "Ir 5d": {"electrons_per_atom": 8.2, "centre_eV": -2.87, "lower_mark_eV": -4.3, "upper_mark_eV": -1.6}, "Al 3p": {"electrons_per_atom": 2.2, "centre_eV": -3.28, "lower_mark_eV": -5.2, "upper_mark_eV": -1.0}}, "states_at_the_fermi_level_per_eV_per_atom": 0.49, "mean_states_per_eV_per_atom_in_ranges_from_the_fermi_level": {"−1.5 to 0 eV": 0.43, "−0.3 to 0 eV": 0.48, "0 to 0.3 eV": 0.46, "0 to 1.5 eV": 0.6}, "shares_at_the_fermi_level_percent": {"Zr 4d": 26, "Ir 5d": 25, "Al 3p": 11, "Ca 3d": 9, "the rest": 29}, "states_at_the_fermi_level_per_eV_per_atom_of_its_element": {"Ca 3d": 0.23, "Zr 4d": 0.64, "Ir 5d": 0.31, "Al 3p": 0.27}}, "ground_state": {"method": "r²SCAN", "program": "our DFT code", "energy_above_hull_meV_per_atom": 27, "magnetic_order": "none"}, "notes_on_the_results": {"notes": ["Within 1.5 eV of the Fermi level the density of states, per eV and atom and averaged over about 0.1 eV, is highest (0.90) at +0.70 eV. It stays above half of that from +0.18 to +1.33 eV. Within 1.5 eV of the Fermi level it is lowest (0.31) at the lower end of that range."]}, "run_times": {"this_property": ["Our DFT code, r²SCAN single point with density of states, 2 runs (5 atoms, 9×9×9 k-mesh, 17×17×17 k-mesh for the density of states): 45 to 50 s each on 4 vCPUs (AMD EPYC).", "Of these, the runs added for the analysis of the shells (methods run: r²SCAN) used 3.0 vCPU-minutes.", "Of these, the runs added for the analysis of the Fermi level (methods run: r²SCAN) used 3.3 vCPU-minutes.", "A calculation may also rest on runs that weren't added for it."]}}